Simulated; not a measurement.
{"formula": "Cu3Al", "space_group": "I4/mmm", "property": "orbital make-up of the electronic states", "method": {"name": "r²SCAN, with Löwdin's projections of the states", "program": "our DFT code", "known_error": "In our tests on 61 crystals, our DFT code and VASP agreed within 0.05 eV on a centre and 1 point on a share nine times in ten, but another choice of orbitals often changes a share by 10 to 60% of itself, and typically moves a centre by 0.1 eV, or by 0.3 for an early metal's d and 0.7 for a metal's p."}, "notes": ["Our DFT code projects the states on free atoms' orbitals, made orthogonal by Löwdin's method, and our own script averages over energy, so counts and shares are approximate.", "A shell's centre is the mean energy of the middle 80% of its filled states, over all its element's atoms, and its marks are the means around their 10% and 90% points. Its count includes its share of the bonds, so a formally empty shell has one too.", "Energies are from the Fermi level, and states are counted down to −12 eV, or −17 for Al 3p. A shell may have gaps between its marks, so its centre is a mean and needn't be a level. Weight in a distant band can pull a mark far out, and the centre too.", "Densities of states are of both spins, and are converged to about 5%, except beside narrow peaks and in dips. Those at the Fermi level are averaged over about 0.1 eV, so beside a steep edge they take in its tail."], "caution": "Some of these results are doubtful; see the notes after them.", "structure": {"cell": {"a": 3.613, "c": 7.385}, "sites": [["Cu", "2a", 0, 0, 0], ["Cu", "4d", 0, 0.5, 0.25], ["Al", "2b", 0, 0, 0.5]], "relaxed_in": "r²SCAN", "starting_structure": "a calculated one from the Alexandria database"}, "values": {"filled_shells": {"Cu 3d": {"electrons_per_atom": 9.7, "centre_eV": -3.49, "lower_mark_eV": -4.9, "upper_mark_eV": -2.3}, "Al 3p": {"electrons_per_atom": 2.8, "centre_eV": -4.08, "lower_mark_eV": -7.6, "upper_mark_eV": -0.6}}, "states_at_the_fermi_level_per_eV_per_atom": 0.3, "mean_states_per_eV_per_atom_in_ranges_from_the_fermi_level": {"−1.5 to 0 eV": 0.33, "−0.3 to 0 eV": 0.31, "0 to 0.3 eV": 0.27, "0 to 1.5 eV": 0.21}, "shares_at_the_fermi_level_percent": {"Al 3p": 36, "Cu 3d": 22, "the rest": 42}, "states_at_the_fermi_level_per_eV_per_atom_of_its_element": {"Cu 3d": 0.089, "Al 3p": 0.44}}, "ground_state": {"method": "r²SCAN", "program": "our DFT code", "energy_above_hull_meV_per_atom": 2, "magnetic_order": "none"}, "notes_on_the_results": {"notes": ["Within 1.5 eV of the Fermi level the density of states, per eV and atom and averaged over about 0.1 eV, is highest (0.37) at −1.05 eV. Within 1.5 eV of the Fermi level it is lowest (0.18) at +0.75 eV.", "The rest of the states lies in shells that aren't named, such as most elements' outer s, or in no orbital, as between the atoms. At the Fermi level it is so large that the named shells are a poor description. Most metals' empty p shells aren't projected on, so their neighbours' counts and shares take in part of that weight.", "The remaining notes are on the crystal's structure and ground state.", "The crystal's relaxation began in space group C2/m with 4 atoms in the primitive cell, and ended within 0.03 Å of the higher symmetry of space group I4/mmm."]}, "run_times": {"this_property": ["Our DFT code, r²SCAN single point with density of states (4 atoms, 11×11×11 k-mesh, 20×20×20 k-mesh for the density of states): 11 s on 16 vCPUs (AMD EPYC)."]}}